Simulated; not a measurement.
{"formula": "NaAlAs2O7", "space_group": "P2_1/c", "property": "band gap", "method": {"name": "HSE06, without phonons or spin–orbit coupling, but for the values that name the coupling", "program": "dft", "known_error": "In our tests on crystals other than halides to which it gave 4 to 6 eV, HSE06 missed 14 measured band gaps by 0.4 eV on average, nearly always too narrow, and 28 edges of absorption by as much, either way."}, "notes": ["Coordinates of k are in the reciprocal axes of the conventional cell."], "structure": {"cell": {"a": 6.932, "b": 8.127, "c": 9.558, "beta": 107.58}, "sites": [["Na", "4e", 0.1922, 0.1389, 0.0306], ["Al", "4e", 0.2798, 0.726, 0.9939], ["As", "4e", 0.0568, 0.5358, 0.2024], ["As", "4e", 0.4847, 0.0885, 0.7078], ["O", "4e", 0.073, 0.6831, 0.0844], ["O", "4e", 0.0986, 0.6051, 0.3744], ["O", "4e", 0.1655, 0.5593, 0.8529], ["O", "4e", 0.2319, 0.1254, 0.7128], ["O", "4e", 0.3751, 0.5912, 0.6168], ["O", "4e", 0.4668, 0.5962, 0.1331], ["O", "4e", 0.4797, 0.7448, 0.8962]], "relaxed_in": "r²SCAN", "starting_structure": "a measured one from the Crystallography Open Database"}, "values": {"band_gap_eV": 5.2, "gap_type": "indirect, but nearly direct", "valence_top_at": "zone-boundary point k = (0.5, 0, 0)", "conduction_bottom_at": "Γ", "least_direct_gap_eV": 5.22, "least_direct_gap_at": "Γ", "band_gap_with_spin_orbit_eV": 5.2}, "ground_state": {"method": "r²SCAN", "program": "dft", "energy_above_hull_meV_per_atom": 0, "band_gap_eV": 3.94, "magnetic_order": "none"}, "notes_on_the_results": {"notes": ["Spin–orbit coupling doesn't change the gap in r²SCAN on this structure, and so is taken not to change HSE06's."]}, "run_times": {"this_property": ["HSE06 single point with band energies (44 atoms, 12 k-points, bands at 6 k-points): 35 s on 16 vCPUs (AMD EPYC).", "r²SCAN+SOC single point with band energies (44 atoms, 24 k-points, with a search for the band edges over many further k-points): 37 s on 16 vCPUs (AMD EPYC).", "Together these used 19 vCPU-minutes.", "Of these, the runs added for a study of the band edges with spin–orbit coupling (methods run: r²SCAN+SOC) used 9.9 vCPU-minutes.", "A calculation may also rest on runs that weren't added for it."]}}